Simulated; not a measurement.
{"formula": "Eu3Zr(PO4)4", "space_group": "Cm", "property": "magnetic ground state among collinear orders", "method": {"name": "r²SCAN", "program": "dft", "known_error": "On compounds whose moments are Eu's in our tests, it told rightly whether a magnet has a net moment or is an antiferromagnet in 40 of 65, gave a net moment to 25 of the 51 antiferromagnets, and gave moments to all 6 that have no magnetic order. Its competing phases and elements may have used any of our builds. Put on one zero, their energies agreed within 0.13 meV per atom in nine of ten, but about one magnetic run in fifty ended in another state."}, "notes": ["The moments are spins alone, and a site's is that within a sphere whose radius is about 0.4 of its atom's shortest bond.", "A label such as Eu1 counts that element's sites, in the structure's order.", "The polarisation is averaged over about 0.1 eV.", "r²SCAN can make the volume of a compound of divalent Eu 5% too small. It also binds trivalent Eu too weakly, by about 0.6 eV for each Eu atom beyond its usual error, in our test against measurement.", "r²SCAN can choose the wrong magnetic order in a metal."], "caution": "Some of these results are doubtful; see the notes after them.", "values": {"magnetic_order": "ferromagnetic", "kind_of_order_is_decided_in_this_method": false, "net_moment_μB_per_formula_unit": 19.0, "magnetisation_T": 0.75, "site_moments_μB": {"Eu1": 6.16, "Eu2": 6.22, "Eu3": 6.18}, "spin_polarisation_at_fermi_level_percent": 100, "whole_band_gap_of_the_insulating_spin_eV": 4.33, "list_of_orders": [{"order": "spins opposed in all of the Eu1–Eu2 pairs at 3.79 Å, all of the Eu2–Eu3 pairs at 3.80 Å and none of the Eu1–Eu2 pairs at 5.74 Å", "energy_meV_per_magnetic_atom": -46}, {"order": "spins opposed in none of the Eu1–Eu2 pairs at 3.79 Å, none of the Eu2–Eu3 pairs at 3.80 Å and all of the Eu1–Eu2 pairs at 5.74 Å", "energy_meV_per_magnetic_atom": -43}, {"order": "spins opposed in none of the Eu1–Eu2 pairs at 3.79 Å, 2/3 of the Eu2–Eu3 pairs at 3.80 Å and none of the Eu1–Eu2 pairs at 5.74 Å", "energy_meV_per_magnetic_atom": -40}, {"order": "parallel spins", "energy_meV_per_magnetic_atom": 0}]}, "structure": {"cell": {"a": 9.254, "b": 6.984, "c": 9.261, "beta": 97.87}, "sites": [["Eu", "2a", 0, 0, 0], ["Eu", "2a", 0.12, 0, 0.6247], ["Eu", "2a", 0.4949, 0, 0.5021], ["Zr", "2a", 0.6232, 0, 0.1229], ["P", "2a", 0.2526, 0, 0.2431], ["P", "2a", 0.3806, 0, 0.8824], ["P", "2a", 0.7417, 0, 0.7584], ["P", "2a", 0.8629, 0, 0.3668], ["O", "2a", 0.2191, 0, 0.896], ["O", "2a", 0.2402, 0, 0.4059], ["O", "2a", 0.3879, 0, 0.7194], ["O", "2a", 0.418, 0, 0.2286], ["O", "2a", 0.6936, 0, 0.3632], ["O", "2a", 0.7323, 0, 0.9266], ["O", "2a", 0.8632, 0, 0.1986], ["O", "2a", 0.906, 0, 0.7488], ["O", "4b", 0.1664, 0.3254, 0.6817], ["O", "4b", 0.1738, 0.1791, 0.1683], ["O", "4b", 0.4382, 0.3266, 0.443], ["O", "4b", 0.4673, 0.1666, 0.9667]], "relaxed_in": "r²SCAN", "starting_structure": "a guess, made by putting other elements into another crystal's structure, and relaxing or resizing it with learned potentials"}, "ground_state": {"method": "r²SCAN", "program": "dft", "energy_above_hull_meV_per_atom": 0}, "notes_on_the_results": {"notes": ["By their coarse meshes of k-points, the list's energies can be several meV off.", "Its Eu has a moment of about 6 μB, which marks it as trivalent, or nearly so. The real trivalent ion has no moment in its ground state, since its orbital moment, which is left out here, cancels its spin. r²SCAN also puts its one empty majority-spin 4f level at or just above the Fermi level, which closes any real gap or makes it far too narrow.", "The magnetic order is undecided, since the states that were compared may fill their orbitals differently. The values are for the one that ends lowest.", "This is the lowest state found from 24 collinear starts. The list's distances and energies, per Eu, are from rougher runs with fewer k-points, on the structure relaxed from parallel spins. With the two compared states relaxed and with the full k-points, the best other state (spins opposed in half of the Eu1–Eu2 pairs at 3.79 Å, half of Eu2–Eu3 at 3.80 Å and half of Eu1–Eu2 at 5.74 Å) lies 8.1 meV per Eu higher. The list leaves out further states, from −40 up.", "The rougher runs and the final ones disagree by far more than their k-points explain, so they probably reached different fillings of the orbitals. So the differences from parallel spins in the list aren't couplings of the spins, and the order is in doubt.", "The ground state's Fermi level lies less than 0.1 eV above a gap of about 0.5 eV, with 1 electron between them for every 24 atoms, and less than 0.1 eV below a gap of about 2.1 eV, with 2 holes between them for every 24 atoms. It is a half-metal, with its gap in the minority spin. r²SCAN puts europium's filled 4f states too high, which often closes a gap, and then makes its magnetic order and spin polarisation unreliable. In that functional the crystal's electrons nearly fill whole bands, so the real one may well be a semiconductor."]}}